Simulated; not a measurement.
{"formula": "ZnGeSb2", "space_group": "I-42d", "property": "electronic permittivity and Born charges", "method": {"name": "HSE06 perturbation theory, with the ions held, on the structure from r²SCAN+rVV10", "program": "dft", "known_error": "In our tests of HSE06 on 19 crystals without moments, the electronic permittivity was typically 2% from the measured one, and at worst 35% too low."}, "notes": ["The structure's stability wasn't tested in HSE06.", "The remaining notes are on the crystal's structure and ground state.", "With spin–orbit coupling a gap in r²SCAN+rVV10 is usually too narrow, so it needn't be nearer the real one than the gap without."], "caution": "Some of these results are doubtful; see the notes after them.", "values": {"electronic_permittivity": null, "refractive_index": null, "principal_refractive_indices": null, "birefringence": null, "reflectance_below_the_gap": null, "electronic_polarisability_Å3_per_formula_unit": null, "electronic_permittivity_tensor": null, "born_charges_e": null}, "structure": {"cell": {"a": 6.089, "c": 12.104}, "sites": [["Zn", "4a", 0, 0, 0], ["Ge", "4b", 0, 0, 0.5], ["Sb", "8d", 0.2455, 0.25, 0.125]], "relaxed_in": "r²SCAN+rVV10", "starting_structure": "a calculated one, made by putting other elements into a structure from the Materials Project or the Crystallography Open Database and relaxing it with the learned potential PET-OMat"}, "ground_state": {"method": "r²SCAN+rVV10", "program": "dft", "energy_above_hull_meV_per_atom": 15, "magnetic_order": "none"}, "notes_on_the_results": {"notes": ["The numbers that follow are only as calculated, and are too unsure to count as results. The response to a field didn't converge with the k-points of our usual mesh, and no finer one was run.", "Electronic permittivity ε∞, with the ions held: 12.80 in the plane of a and b and 13.28 along c, with a mean of 12.96. Well below the gap and above the vibrations, the mean gives a refractive index of 3.600, and the birefringence is 0.066, with the higher index for a field along c.", "Born charges in e, as means over directions: Zn +1.55, Ge +0.97, Sb −1.26 (principal values −1.96, −1.21 and −0.62).", "Where the gap without exact exchange is narrow or closed, as it is here, HSE06's electronic permittivity can be far off.", "Spin–orbit coupling closes the gap in r²SCAN+rVV10, so these values, which leave it out, may be far off.", "The remaining notes are on the crystal's structure and ground state.", "In r²SCAN+rVV10, a gap as narrow as this crystal's is often half the real one, or less."]}, "run_times": {"this_property": ["HSE06 single point (8 atoms, 32 k-points): 18 s on 16 vCPUs (AMD EPYC).", "HSE06 DFPT permittivity and Born charges with their ground state (8 atoms, 32 k-points): 9.6 min on 16 vCPUs (AMD EPYC).", "Together these used 2.6 vCPU-hours."]}}